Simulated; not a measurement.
{"formula": "TiFeRuSi", "space_group": "F-43m", "property": "point defect", "of": {"defect": "In on Si's site"}, "method": {"name": "HSE06 supercell at one k-point, with the atoms held where r²SCAN left them after a search in PBEsol, and corrected for its size", "program": "VASP 6.6.1, with our DFT code for the band gap and the permittivities, and pydefect 0.10.1 for the correction"}, "notes": ["Charges from +1 to −1 were calculated, in a supercell of 64 atoms whose images lie 10.1 Å apart. There, at one mean-value k-point, away from Γ, VASP relaxed seven defect structures with PBEsol, and then, with r²SCAN, the best at each charge that the defect held. A relaxation stops, often at its first step in the second functional, once it is predicted to gain under 4 meV more in the first or 8 meV in the second, and that gain is counted. One that runs out of steps may have up to 50 meV left. The size correction (after Kumagai and Oba) uses a static permittivity of 52.", "This method can miss carriers that trap themselves on low-spin Co in its oxides, so it may miss one on Fe and Ru here, and a shallow level may in truth be deep.", "Only the nearest neighbours are listed, so longer bonds may be left out.", "A shallow level's depth isn't the hybrid's own, since the model takes its mass and permittivity from the study in r²SCAN. HSE06 may make the gap of a non-magnetic compound of Fe far too wide, as it does pyrite's by over 1 eV, so levels may lie nearer one edge or both than is given.", "The remaining notes are on the crystal's structure and ground state.", "r²SCAN puts the magnetic metals Cr, Fe and Co too low in energy beside many of their compounds, so one that has been made can seem unstable, most of all where that element is among its competing phases.", "In an intermetallic compound, boride, carbide or silicide of a transition metal, the gap in r²SCAN can be too wide as well as too narrow."], "caution": "Some of these results are doubtful; see the notes after them.", "values": {"host_band_gap_eV": 1.37, "stable_charges": [0, -1], "transition_levels": [{"charges": "0/-1", "above_valence_band_eV": 0.0, "below_conduction_band_eV": 1.37, "kind": "shallow acceptor"}]}, "structure": {"cell": {"a": 5.821}, "sites": [["Ti", "4a", 0, 0, 0], ["Fe", "4c", 0.25, 0.25, 0.25], ["Ru", "4d", 0.75, 0.75, 0.75], ["Si", "4b", 0.5, 0.5, 0.5]], "relaxed_in": "r²SCAN", "starting_structure": "a calculated one from the Open Quantum Materials Database"}, "ground_state": {"method": "r²SCAN", "program": "our DFT code", "energy_above_hull_meV_per_atom": 39, "magnetic_order": "none"}, "notes_on_the_results": {"notes": ["VASP then ran HSE06 on two of the defect's structures and on the perfect cell, with the atoms held. Those are the states that were stable in r²SCAN or might become so, and the hybrid hasn't tested any other charge. The valence-band top is the perfect cell's highest level, moved by r²SCAN's step from its k-point to the true top, and the gap of 1.4 eV is HSE06's by our DFT code.", "As the Fermi level rises through the gap, the defect's charge goes from 0 to −1. (0/−1) is shallow: no deeper state of its hole was found, and a hydrogen-like model with a calculated band mass of 0.43 free-electron masses binds it by under 0.01 eV. No positive state was found to be stable in the gap.", "Counting from the valence-band top, the study from r²SCAN's energies, in the same gap, has (0/−1) shallow, under 0.01 eV from the valence-band top by a hydrogen-like model.", "At a charge of −1, it has 4 Fe at 2.60 Å, 4 Ru at 2.61 Å and 6 Ti at 2.93 Å, where Si had 4 Fe at 2.52 Å, 4 Ru at 2.52 Å and 6 Ti at 2.91 Å.", "In HSE06 some of the charge is in a band at a charge of 0, so that state is left out.", "These further numbers aren't settled. A state at a charge of 0 isn't counted, since some of the charge is in a band. If it is counted, then by HSE06's own states, at 0 and −1, (0/−1) lies 0.23 eV inside the valence band. The energy of so spread a hole depends on the cell. At its one k-point, the perfect crystal's highest filled level lies 0.47 eV below the valence-band top, and the hole gains up to 0.17 eV by exchange with itself."], "on_the_method": {"known_error": "Only two deep acceptors' levels were checked, which were 0.06 and 0.13 eV deeper than measured."}}, "run_times": {"this_property": ["Our DFT code, r²SCAN single point (4 atoms, 6×6×6 k-mesh): 5 s on 4 vCPUs (AMD EPYC).", "Our DFT code, HSE06 single point with band energies (4 atoms, 7×7×7 k-mesh, bands at 2 k-points): 20 s on 16 vCPUs (AMD EPYC).", "Our DFT code, r²SCAN single point with band energies (4 atoms, 7×7×7 k-mesh, bands at 4 k-points): 5 s on 4 vCPUs (AMD EPYC).", "Our DFT code, r²SCAN DFPT Γ-point phonons, permittivity and Born charges with their ground state (4 atoms, 9×9×9 k-mesh, further k-points of its own for the field's response): 31 s on 4 vCPUs (AMD EPYC).", "pydefect, finite-size charge corrections, 7 runs: 2 to 3 s each on 4 vCPUs (AMD EPYC), summing to 20 s.", "Its runs, timed or not, include those on the perfect crystal, and the semilocal search for the defect's structures."]}}